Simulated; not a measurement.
{"formula": "HfTiB4", "space_group": "P6/mmm", "property": "electron–phonon coupling and superconductivity", "method": {"name": "Harmonic phonons and their coupling to the electrons by linear response in PBEsol, with spin–orbit coupling, and then the isotropic Eliashberg equations, with an assumed μ* of 0.13, the conventional value (arXiv:cond-mat/9604124), which we take at the phonons' root mean square energy", "program": "dft", "known_error": "In our tests on 11 heavy superconductors it gave 0.4 to 3.4 times the measured transition temperatures, and typically 0.8 times."}, "notes": ["The mesh of phonons stands for a supercell 12 Å wide. The electrons' smearing of 0.4 eV, with which the phonons were calculated, can hide a weak charge-density wave. For the sums over the Fermi surface, the phonons and their coupling were interpolated onto a much denser mesh.", "A transition temperature of zero means that none was found down to 0.1 K.", "It's in PBEsol since we don't run r²SCAN's linear response with spin–orbit coupling."], "caution": "Some of these results are doubtful; see the notes after them.", "values": {"electron_phonon_coupling_lambda": 0.11, "lambda_by_the_element_that_moves": {"Hf": 0.03, "Ti": 0.03, "B": 0.06}, "three_lowest_branches_share_of_lambda_percent": 23, "most_strongly_coupled_share_of_the_zone_that_gives_half_of_lambda_percent": 36, "superconducting_temperature_K": 0.0, "superconducting_temperature_at_other_mu_star_K": {"0.10": 0, "0.16": 0}, "superconducting_temperature_anisotropic_K": 0.0, "sommerfeld_coefficient_with_phonon_enhancement_mJ_per_K2_per_mol_of_formula_units": 1.8, "states_of_both_spins_at_fermi_level_per_eV_per_atom": 0.12, "plasma_energy_eV": 4.0, "root_mean_square_fermi_speed_1e6_m_per_s": 0.69, "coupling_weighted_logarithmic_mean_phonon_energy_meV": 46, "coupling_weighted_root_mean_square_phonon_energy_meV": 61, "lambda_times_mean_square_phonon_energy_meV2": 420, "phonon_energy_below_which_half_of_lambda_lies_meV": 41, "highest_phonon_energy_meV": 110}, "structure": {"cell": {"a": 3.084, "c": 6.704}, "sites": [["Hf", "1a", 0, 0, 0], ["Ti", "1b", 0, 0, 0.5], ["B", "4h", "1/3", "2/3", 0.2625]], "relaxed_in": "r²SCAN", "starting_structure": "a calculated one from the Materials Project"}, "ground_state": {"method": "r²SCAN", "program": "dft", "energy_above_hull_meV_per_atom": 12, "magnetic_order": "none"}, "notes_on_the_results": {"notes": ["The values aren't for the structure given, but for the one to which it relaxes again in PBEsol without spin–orbit coupling, where its volume is 1.6% smaller.", "With an eighth of the points on the mesh for the Fermi surface, λ comes out within 1%. The full mesh's density of states is within 3% of the converged one. The phonons' own mesh wasn't refined."]}, "run_times": {"this_property": ["PBEsol single point, 2 runs (6 atoms): 4 s (256 k-points) and 6 s (2,048 k-points) on 4 vCPUs (Intel Xeon).", "PBEsol relaxation (6 atoms, 864 k-points, 5 steps): 10 s on 4 vCPUs (Intel Xeon).", "PBEsol+SOC DFPT electron–phonon coupling with its ground state, Boltzmann resistivity and Eliashberg equations (6 atoms, 864 k-points, 32-point q-mesh, 10,976-point fine k- and q-mesh): 17 min on 60 vCPUs (Intel Xeon).", "Together these used 17 vCPU-hours."]}}